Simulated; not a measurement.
{"reaction": "AsCl2 → AsCl + Cl", "what": "Loss of Cl from arsenic dichloride as a radical, in the gas", "about": "Each species is calculated as one uncharged molecule in vacuum, in its lowest form found, whatever its form in a real solid, liquid or vapour. Molecules are chosen to fill series, and some have never been made.", "series": ["Loss of Cl from MCl2 as a radical, in the gas", "Loss of X from AsX2 as a radical, in the gas", "Loss of Cl from AsClₙ as a radical, in the gas"], "method": {"program": "The DFT code, in Gaussian basis sets, with all electrons and scalar relativity (X2C).", "structures": "Shapes, conformers and spins were searched with the learned potential OrbMol-v2. The lowest few of each spin were then relaxed in PBE0-D3(BJ), which also gave the harmonic vibrations. That used x2c-TZVPPall on C and H, and the energies' basis on other atoms.", "energies": "Single points on those structures, each with a search for lower electronic states, in x2c-TZVPPall (quadruple zeta from K on) with added diffuse functions, and with no counterpoise correction. Open shells are unrestricted, and so is a singlet where that lowers it. Each species has the spin that is lowest in ωB97M-V, which is the main method. ωB97M(2) is a double hybrid.", "CCSD(T)": "On restricted Hartree–Fock orbitals, in x2c-TZVPPall, plus MP2's change on going to x2c-QZVPPall with added diffuse functions. Hf to Hg instead have cc-pwCVTZ-PP and cc-pwCVQZ-PP, with core potentials. The valence is correlated, with any shells just under it, and the rest is frozen. It isn't extrapolated to a complete basis.", "thermal_terms": "An ideal gas at 1 bar, of rigid rotors with PBE0-D3(BJ)'s unscaled harmonic vibrations. The entropy of modes under about 100 cm⁻¹ is damped by Grimme's formula. Only one conformer counts, so entropies and free energies of floppy molecules are rough. All the methods share these terms, and the spin–orbit shift.", "charges_and_bond_orders": "Intrinsic charges and spin populations come from the DFT code's own form of intrinsic atomic orbitals, and bond orders are Wiberg–Mayer indices in similar orbitals.", "spin_orbit_coupling": "Only degenerate radicals' first-order lowering is counted, from their PBE0 orbitals, or for a free atom from the DFT code's built-in PBE atom."}, "check_against_measurements": "On 36 measured main-group bond enthalpies (nearly all to H, halogens or alkyls, and none of them to Ga or In), ωB97M-V is off by a mean of 10 kJ/mol (3.1%), and passes the marks that were set beforehand. Its changes between like molecules are 18% off, and 40 of the 40 clear ones have the right sign. The other methods' mean errors are PBE0-D3(BJ) 4.7% on 39, r²SCAN-D4 5.4% on 39, ωB97M(2) 3.3%, CCSD(T) 3.3% on 38. Cases that the two ωB97M functionals were probably fitted to don't count for those.", "check_of_the_search": "Of 139 random reactions that were searched again, with 2.5 times the effort and other random starts, 0 of 263 species and 2 of 32 saddles came out over 4 kJ/mol lower. The largest fall in a barrier was 41 kJ/mol (13%). The reaction enthalpies moved by a mean of 0.1 kJ/mol (0.04%). That leaves out 1 whose repeat hadn't ended.", "products_less_reactants": {"enthalpy_at_298_K_kJ_per_mol": {"ωB97M-V": 309.4, "PBE0-D3(BJ)": 313.4, "r²SCAN-D4": 315.9, "ωB97M(2)": 306.5, "CCSD(T)": 294.7}, "agreement": "The 5 values agree on its sign. They span 21 kJ/mol, or 7% of ωB97M-V's.", "its_parts_kJ_per_mol": {"ωB97M-V electronic energy": 314.0, "spin–orbit shift": -4.6, "PBE0-D3(BJ) zero-point energy": -3.3, "heating to 298 K": 3.3}, "PBE0-D3(BJ)_entropy_at_298_K_J_per_mol_K": 113, "ωB97M-V_Gibbs_energy_at_1_bar_kJ_per_mol": {"298 K": 276, "500 K": 253, "700 K": 229}, "D3(BJ)_dispersion's_part_of_PBE0's_value_kJ_per_mol": 4.9}, "the_broken_bond_in_PBE0-D3(BJ)": {"ligand": "Cl", "distances_Å": {"As–Cl": 2.158}, "bond_order": 1.02, "relaxed_force_constant_N_per_m": 240, "ligand's_intrinsic_charge_e": -0.25, "ligand's_Bader_charge_e": -0.47, "electronic_energy_to_part_the_unrelaxed_fragments_kJ_per_mol": 318, "their_relaxation_afterwards_kJ_per_mol": {"the rest": 0, "the ligand": 0}}, "ceilings_on_the_rate": {"method": "A rough ceiling, as no path was searched: the equilibrium constant, times the rate at which the two products would rejoin if every collision of hard spheres 5 Å across did so, and at most kT/h. A barrier to rejoining, a change of spin or the need to line up makes the real rate lower, perhaps by powers of ten. It's the forward rate alone, in the high-pressure limit, so a small molecule at a reactor's pressure can be far slower, and a surface far faster. The rates aren't checked against measurements, and an error of 10 kJ/mol changes one 8-fold at 300 °C. The methods share their entropies, whose error can be tenfold too, and isn't in the spread.", "200 °C": {"log10_of_the_rate_per_s": {"ωB97M-V": -18.4, "PBE0-D3(BJ)": -18.8, "r²SCAN-D4": -19.1, "ωB97M(2)": -18.0, "CCSD(T)": -16.7}, "spread_across_methods_in_powers_of_ten": 2.3, "in_ωB97M-V": {"set_by": "the products' parting", "ΔH_kJ_per_mol": 310, "log10_of_the_prefactor_of_exp(−ΔH/RT)_per_s": 15.9}}, "300 °C": {"log10_of_the_rate_per_s": {"ωB97M-V": -12.4, "PBE0-D3(BJ)": -12.8, "r²SCAN-D4": -13.0, "ωB97M(2)": -12.2, "CCSD(T)": -11.1}, "spread_across_methods_in_powers_of_ten": 1.9, "in_ωB97M-V": {"set_by": "the products' parting", "ΔH_kJ_per_mol": 310, "log10_of_the_prefactor_of_exp(−ΔH/RT)_per_s": 15.9}}, "400 °C": {"log10_of_the_rate_per_s": {"ωB97M-V": -8.2, "PBE0-D3(BJ)": -8.6, "r²SCAN-D4": -8.8, "ωB97M(2)": -8.0, "CCSD(T)": -7.1}, "spread_across_methods_in_powers_of_ten": 1.6, "in_ωB97M-V": {"set_by": "the products' parting", "ΔH_kJ_per_mol": 311, "log10_of_the_prefactor_of_exp(−ΔH/RT)_per_s": 15.9}}}, "species": [{"species": "AsCl2", "name": "arsenic dichloride", "formula": "AsCl2", "spin": "doublet", "⟨S²⟩_in_ωB97M-V": 0.753, "starts_relaxed": {"by the learned potential": 8, "by DFT, until clearly higher": 3}, "in_PBE0-D3(BJ)": {"bonds_to_the_centre": [{"ligand": "Cl", "count": 2, "distances_Å": {"As–Cl": 2.158}, "bond_order": 1.02, "relaxed_force_constant_N_per_m": 240, "ligand's_intrinsic_charge_e": -0.25}], "angles_degrees": {"Cl–As–Cl": [101]}, "centre's_charge_e": {"intrinsic": 0.51, "Bader": 0.94}, "centre's_intrinsic_spin_population": 0.87, "dipole_moment_D": 1.55, "highest_filled_level_eV": -6.62, "orbital_gap_eV": 3.27, "zero_point_energy_kJ_per_mol": 5.9, "entropy_at_298_K_J_per_mol_K": 300, "strongest_harmonic_infrared_bands_[cm⁻¹,km/mol]": [[161, 1], [402, 94], [425, 27]], "atoms_Å": "As 0.000 0.000 0.000; Cl -0.636 -0.340 2.035; Cl 1.791 -1.202 -0.069"}}, {"species": "AsCl", "name": "arsenic monochloride", "formula": "AsCl", "spin": "triplet", "⟨S²⟩_in_ωB97M-V": 2.005, "spins_tried": ["singlet", "triplet"], "starts_relaxed": {"by the learned potential": 18, "by DFT, until clearly higher": 2}, "in_PBE0-D3(BJ)": {"bonds_to_the_centre": [{"ligand": "Cl", "count": 1, "distances_Å": {"As–Cl": 2.145}, "bond_order": 1.14, "relaxed_force_constant_N_per_m": 260, "ligand's_intrinsic_charge_e": -0.23}], "centre's_charge_e": {"intrinsic": 0.23, "Bader": 0.47}, "centre's_intrinsic_spin_population": 1.87, "dipole_moment_D": 1.28, "highest_filled_level_eV": -6.75, "orbital_gap_eV": 3.81, "zero_point_energy_kJ_per_mol": 2.6, "entropy_at_298_K_J_per_mol_K": 248, "strongest_harmonic_infrared_bands_[cm⁻¹,km/mol]": [[428, 48]], "atoms_Å": "As 0.000 0.000 0.000; Cl 1.340 -0.510 -1.596"}}, {"species": "Cl", "name": "chlorine atom", "formula": "Cl", "smiles": "[Cl]", "spin": "doublet", "⟨S²⟩_in_ωB97M-V": 0.752}], "run_times": ["search over shapes, conformers and spins, with the learned potential OrbMol-v2, 2 runs (2 to 3 atoms): 8 to 11 s each on 4 vCPUs (AMD EPYC).", "PBE0-D3(BJ) relaxations and vibrations, in the DFT code, 3 runs (1 to 3 atoms): 5 to 106 s each on 4 vCPUs (AMD EPYC, Intel Xeon).", "single points in four functionals, with PBE0's charges and bond orders, in the DFT code, 3 runs (1 to 3 atoms): 7 to 32 s each on 4 vCPUs (AMD EPYC, Intel Xeon).", "CCSD(T) in a triple-zeta basis, and MP2 in a quadruple-zeta one, in the DFT code, 3 runs (1 to 3 atoms): 4 to 23 s each on 4 vCPUs (AMD EPYC).", "PBE0-D3(BJ) single points of the two unrelaxed fragments, in the DFT code (2 atoms): 6 s on 4 vCPUs (AMD EPYC)."]}